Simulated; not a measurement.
{"formula": "Rb2BrCl", "space_group": "R-3m", "property": "effective masses", "method": {"name": "r²SCAN+rVV10 without spin–orbit coupling or phonons, as the bare bands' conductivity masses, averaged over each edge's carriers at 300 K", "program": "The DFT code and BoltzTraP2 26.3.1", "known_error": "We have no test on bands as narrow as its holes', whose masses depend strongly on the functional, and whose real carriers often hop as small polarons, while in our tests the electrons' masses of 12 semiconductors were 8% off HSE06's."}, "notes": ["A carrier's mass is the harmonic mean over directions.", "The distance to the next band is the least at one k-point, among the states within 0.1 eV of the edge.", "Spin–orbit coupling splits a degenerate valence top, and can make the holes' density-of-states mass lighter.", "The remaining notes are on the crystal's structure and ground state.", "The gap of a halide in r²SCAN+rVV10 is typically 25 to 35% too narrow, by our tests."], "structure": {"cell": {"a": 4.733, "c": 23.203}, "sites": [["Rb", "6c", 0, 0, 0.2459], ["Br", "3a", 0, 0, 0], ["Cl", "3b", 0, 0, 0.5]], "relaxed_in": "r²SCAN+rVV10", "starting_structure": "a calculated one from the Alexandria database"}, "values": {"electron_mass_mₑ": 0.41, "electron_density_of_states_mass_mₑ": 0.4, "effective_density_of_conduction_states_at_300_K_per_cm3": 6.4e+18, "conduction_bottom_at": "Γ", "distance_to_the_next_conduction_band_eV": 2.28, "hole_mass_mₑ": 5.4, "hole_masses_by_direction_mₑ": {"in the ab plane": 4.0, "along c": 17}, "hole_density_of_states_mass_mₑ": 7.8, "effective_density_of_valence_states_at_300_K_per_cm3": 5.5e+20, "valence_top_at": "Γ", "distance_to_the_next_valence_band_eV": 0.0}, "ground_state": {"method": "r²SCAN+rVV10", "program": "dft", "energy_above_hull_meV_per_atom": 7, "magnetic_order": "none"}, "notes_on_the_results": {"notes": ["Two bands meet at the valence top, to within 5 meV."]}, "run_times": {"this_property": ["r²SCAN+rVV10 single point with band energies, 5 runs (4 atoms, 64 k-points): from 3 s (bands at 18 k-points) to 8 s (bands at 53 k-points) on 4 vCPUs, summing to 30 s.", "r²SCAN+rVV10 single point with band energies, 2 runs (4 atoms, 64 k-points, bands at 320 k-points): 5 to 10 s each on 16 vCPUs (Intel Xeon).", "BoltzTraP2, band interpolation and Boltzmann transport (4 atoms, 4 bands, 287 irreducible k-points): 13 s on 4 vCPUs (Intel Xeon).", "Together these used 6.9 vCPU-minutes."]}}